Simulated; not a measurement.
{"formula": "BaMn2Bi2", "space_group": "I4/mmm", "property": "band gap", "method": {"name": "HSE06, without phonons or spin–orbit coupling", "program": "dft", "known_error": "In our tests on 44 magnetic insulators of 3d metals, HSE06 missed the measured gap, mostly an edge of absorption, by 0.7 eV on average, and was usually too wide."}, "notes": ["Spin–orbit coupling, which is left out, may narrow or close this gap.", "In our tests on 266 insulators with bismuth, it took 0.45 eV off the gap in the median, and up to 1.7.", "HSE06 can hold up moments and open a false gap in a compound that is really a metal, as many with one d electron or a mixed valence are.", "HSE06 with spin–orbit coupling isn't set up here for magnets.", "Coordinates of k are in the reciprocal axes of the conventional cell.", "The remaining notes are on the crystal's structure and ground state.", "The ground state's two gaps alone don't show whether spin–orbit coupling has inverted the bands.", "r²SCAN+rVV10 can choose the wrong magnetic order, or give one to a crystal that really has none."], "structure": {"cell": {"a": 4.479, "c": 14.611}, "sites": [["Ba", "2a", 0, 0, 0], ["Mn", "4d", 0, 0.5, 0.25], ["Bi", "4e", 0, 0, 0.3679]], "relaxed_in": "r²SCAN+rVV10", "starting_structure": "a calculated one from the Materials Project"}, "values": {"band_gap_eV": 0.68, "gap_type": "indirect", "valence_top_at": "Γ", "conduction_bottom_at": "zone-boundary point k = (0, 0, 1)", "least_direct_gap_eV": 0.89, "least_direct_gap_at": "Γ", "band_gap_with_spin_orbit_eV": null}, "ground_state": {"method": "r²SCAN+rVV10", "program": "dft", "energy_above_hull_meV_per_atom": 0, "band_gap_eV": 0.42, "band_gap_with_spin_orbit_eV": 0.2, "magnetic_order": "antiferromagnetic"}, "run_times": {"this_property": ["HSE06 single point with band energies (5 atoms, 75 k-points, bands at 7 k-points, spin-polarised): 46 s on 16 vCPUs (AMD EPYC).", "HSE06 single point (5 atoms, 75 k-points, spin-polarised): 37 s on 16 vCPUs (AMD EPYC).", "Together these used 22 vCPU-minutes."]}}